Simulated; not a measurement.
{"formula": "CsLiNpSe3", "space_group": "Cmcm", "property": "effective masses", "method": {"name": "r²SCAN+rVV10 without spin–orbit coupling or phonons, as the bare bands' conductivity masses, averaged over each edge's carriers at 300 K", "program": "The DFT code and BoltzTraP2 26.3.1", "known_error": "We have no test on magnets or on bands as narrow as its electrons', whose masses depend strongly on the functional, and whose real carriers often hop as small polarons."}, "notes": ["A carrier's mass is the harmonic mean over directions.", "The distance to the next band is the least at one k-point, among the states within 0.1 eV of the edge.", "A density-of-states mass is that of one band with both spins which would hold as many carriers.", "The moments are held in their order, which a real crystal may have lost at 300 K. Another order, even of nearly the same energy, can halve or double a heavy mass.", "Values are capped at 50 mₑ. A heavier mass is only rough, and the interpolation's noise can make it far too light.", "In reality an actinide's 5f bands are much changed by spin–orbit coupling and by correlation, which are left out, so the figures for any edge that is made of them are only a rough guide.", "Coordinates of k are in the reciprocal axes of the conventional cell.", "The remaining notes are on the crystal's structure and ground state.", "A partly filled 5f shell has several states in r²SCAN, and a calculation can end in one that is up to 0.1 eV per atom above the lowest, with another gap and another ranking of the magnetic orders.", "The ground state's moments on neptunium are the spins alone, without the orbital moments that spin–orbit coupling brings. The real moments on neptunium, and their order, may be quite different, or they may vanish.", "r²SCAN puts the filled 5f levels of neptunium too high and the empty ones too low, so the real gap may be much wider than r²SCAN's.", "With spin–orbit coupling a gap in r²SCAN+rVV10 is usually too narrow, so it needn't be nearer the real one than the gap without.", "r²SCAN+rVV10 can choose the wrong magnetic order, or give one to a crystal that really has none."], "caution": "Some of these results are doubtful; see the notes after them.", "structure": {"cell": {"a": 4.24, "b": 15.312, "c": 10.95}, "sites": [["Cs", "4c", 0, 0.2603, 0.25], ["Li", "4c", 0, 0.5403, 0.25], ["Np", "4a", 0, 0, 0], ["Se", "4c", 0, 0.9514, 0.25], ["Se", "8f", 0, 0.3814, 0.5477]], "relaxed_in": "r²SCAN+rVV10", "starting_structure": "a calculated one from the Open Quantum Materials Database"}, "values": {"electron_mass_mₑ": 4.1, "electron_masses_by_direction_mₑ": {"along c": 2.0, "along a": 4.3, "along b": "over 50"}, "electron_density_of_states_mass_mₑ": 4.6, "effective_density_of_conduction_states_at_300_K_per_cm3": 2.5e+20, "conduction_bottom_at": "near k = (0.43, 0.01, 0)", "distance_to_the_next_conduction_band_of_its_spin_eV": 0.04, "distance_to_the_conduction_bottom_of_the_other_spin_eV": 0.95, "hole_mass_mₑ": 2.7, "hole_masses_by_direction_mₑ": {"along a": 1.2, "along c": 3.6, "along b": 32}, "hole_density_of_states_mass_mₑ": 3.4, "effective_density_of_valence_states_at_300_K_per_cm3": 1.5e+20, "valence_top_at": "zone-boundary point k = (0.5, 0.5, 0)", "distance_to_the_next_valence_band_of_its_spin_eV": 0.0, "distance_to_the_valence_top_of_the_other_spin_eV": 0.44}, "ground_state": {"method": "r²SCAN+rVV10", "program": "dft", "energy_above_hull_meV_per_atom": 0, "magnetic_order": "ferromagnetic", "kind_of_order_is_decided_in_this_method": false}, "notes_on_the_results": {"notes": ["Spin–orbit coupling, which is left out, takes much of r²SCAN+rVV10's gap, so the real masses may be far from these, and even several times lighter.", "The conduction band comes within 0.02 eV of its bottom at the zone-boundary point k = (0.5, 0.5, 0) too.", "Electrons, whose edge lies at a point near k = (0.43, 0.01, 0): 1.99 mₑ along c, 4.34 along a and 230 along b, with a harmonic mean of 4.07. Their band comes within 0.02 eV of that edge at the zone-boundary point k = (0.5, 0.5, 0), where the gap counts as direct. Their density-of-states mass, that of one band with both spins which would hold as many carriers as all their valleys do, is 4.64 mₑ. At the edge's own wavevector, the next band of its spin lies 0.10 eV higher. Among the states within 0.1 eV of the edge, that vertical distance falls to about 0.04 eV. The other spin's edge lies about 0.95 eV higher.", "The gap of these bands, 0.86 eV, is well under HSE06's, 1.98, so their edges may be other states than the real ones, or have other shapes.", "The remaining notes are on the crystal's structure and ground state.", "The magnetic order is undecided, since the lowest states are too close to rank with confidence."]}, "run_times": {"this_property": ["r²SCAN+rVV10 single point with band energies, 6 runs (12 atoms, 81 k-points, spin-polarised): from 1.9 min (bands at 2 k-points) to 6.2 min (bands at 320 k-points) on 16 vCPUs, summing to 25 min.", "BoltzTraP2, band interpolation and Boltzmann transport (12 atoms, 12 bands, 487 irreducible k-points): 6 s on 4 vCPUs (AMD EPYC).", "Together these used 6.6 vCPU-hours."]}}